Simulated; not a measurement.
{"material": "amorphous SiO₂/largely crystalline HfO₂ with an oxide layer of 50% P and 50% Y", "family": "dipole layers between amorphous silica and largely crystalline hafnia", "design": {"dopant": "P", "codopant": "Y", "share": 50}, "added_cations_1e14_per_cm2": {"P": 3.63, "Y": 3.63}, "method": "Learned potentials made this structure. NEP89 quenched the two films, and PET-MAD relaxed them, and then, with every mass set to 25 u, melted the middle of the stack at 5000 K, held it at 3200 K for 4.5 ps, cooled it to 1400 K in 9 ps and then to 100 K, and relaxed it. r²SCAN at 500 eV (PAW, Γ point, dipole correction) then relaxed it for up to 12 steps, towards 0.12 eV/Å. Atoms tagged 0 stayed where the potentials put them, and those tagged 2 moved as one body. A threshold shift is the vacuum step of a blank, which is the same stack with a layer of HfO₂, less this stack's. In trials with P alone, no chain of bonds joined the silica to the hafnia in 3 of 16 cells. The shift of such a cell is that of two separate faces with the oxide between them, and not of a bonded gate stack.", "check_against_measurements": "This method missed its check: for six elements, differences between mean shifts were 0.32 V off, where 0.25 was allowed and predicting no change gives 0.44. That supports a large change's direction, and not its size. The other quantities are unchecked. No measured shift was compared for P. Measured with Y alone, in other stacks: −0.14 V for 0.1 nm of its oxide, and −0.22 V for 0.7 nm (Zheng et al., IEEE Transactions on Electron Devices, 2022).", "limits": "There is no silicon channel, gate metal or fixed charge, and the layer was put at the interface by hand. The potentials have no explicit long-range electrostatics. PET-MAD's energies favour large dipoles more than r²SCAN's do, so it probably exaggerates differences between layers. The slab's free faces can set its gap.", "note": "This is one small glass. Its step scatters by about 0.8 V from glass to glass, so only the mean of many is a prediction. A state's shares are as the DFT code divides it among the atoms, and another division would give other shares.", "caution": "Some of these results are doubtful; see the notes after them.", "zero_of_the_shifts": "The blank only adds HfO₂ to HfO₂, which should shift nothing, yet its vacuum step lies 0.26 ± 0.05 V from that of the stack with no layer, for an unknown cause. So the zero of these shifts is unsure by about that much, and those from the blank were mostly more negative than the measured ones.", "threshold_shift_of_all_cells_V": {"mean": -0.352, "standard_error": 0.103, "cells": 126, "mean_from_the_stack_with_no_layer": -0.091}, "r2SCAN": {"vacuum_step_hafnia_less_silica_eV": -0.334, "slab_gap_eV": 3.956, "highest_filled_state_shares": {"O": 0.95, "Si": 0.0, "Hf": 0.04, "Y": 0.0, "P": 0.0}, "lowest_empty_state_shares": {"O": 0.61, "Si": 0.38, "Hf": 0.0, "Y": 0.01, "P": 0.0}, "threshold_shift_V": -0.673, "largest_force_left_eV_per_angstrom": 0.072, "dopants": {"P": {"effective_coordination_number": 3.97, "oxygen_bond_angstrom": 1.542, "share_of_its_oxygens_on_Si": 0.06, "share_of_its_oxygens_on_Hf": 0.62}, "Y": {"effective_coordination_number": 5.17, "oxygen_bond_angstrom": 2.243, "share_of_its_oxygens_on_Si": 0.33, "share_of_its_oxygens_on_Hf": 0.48}}, "Si_O_Si_bridges": 43, "oxygens_on_one_Si": 9, "O_O_bonds": 0}, "structure_from_the_learned_potentials": {"cell_angstrom": [10.5, 10.5, 30.0], "elements": "O Si O Si O O O O O O Si O Si O O O O Si O Si O O O Si O O Si O O O O Si Si Si O O Si O Si O O O O O O O Si Si Si O Si O Si Si O Si O O O O Si O Si Si O O O O O O Si O O Hf O O Hf Hf Hf Hf O Hf O O Hf O Hf Hf Hf Hf O Hf O O O Hf O O Hf Hf O O O O O O O O O O O Hf Hf O O O O O Hf O Hf Hf O Hf Hf O O O Hf O O O O O O O Hf O O O O O O O O O O Y P O O O P O O O O O O Y O P Y Y O O O P", "tags": "011100111010010010100100011001100000111000110001110100000111101111111011211212222112122221111221122112222122121211212221211211122221121111121211111111111111111111111111", "positions_angstrom": [[3.092, 1.121, 7.679], [1.061, 9.271, 10.693], [5.444, 6.142, 9.68], [5.945, 7.462, 10.515], [2.183, 6.984, 5.888], [3.866, 6.94, 7.928], [2.084, 2.23, 9.612], [10.432, 8.419, 9.873], [7.056, 10.344, 12.056], [9.058, 6.115, 8.597], [3.745, 8.137, 12.038], [5.565, 9.463, 7.521], [1.804, 0.98, 8.644], [10.383, 6.187, 10.885], [3.583, 2.873, 5.865], [0.832, 9.074, 6.526], [8.392, 3.209, 10.748], [8.568, 6.41, 7.087], [1.851, 10.167, 9.602], [7.041, 9.083, 8.082], [3.903, 4.361, 8.162], [10.38, 6.867, 13.767], [1.005, 6.893, 8.2], [4.42, 4.039, 6.648], [9.868, 6.897, 6.197], [6.809, 7.071, 11.746], [7.948, 7.664, 16.018], [9.535, 0.22, 5.518], [8.294, 2.97, 8.148], [1.86, 1.57, 12.231], [4.636, 8.402, 10.687], [8.001, 0.454, 6.051], [0.483, 0.132, 6.253], [3.167, 1.306, 6.074], [6.786, 10.088, 5.313], [8.024, 4.979, 6.464], [2.846, 5.325, 11.683], [9.488, 4.622, 12.738], [9.606, 3.299, 11.823], [7.524, 7.674, 7.329], [7.779, 2.079, 5.872], [0.487, 0.898, 7.7], [7.0, 8.977, 9.727], [0.511, 3.471, 11.028], [7.997, 10.326, 7.58], [5.934, 3.531, 6.854], [3.774, 6.914, 6.284], [8.041, 2.161, 9.559], [1.951, 2.738, 11.122], [2.207, 8.465, 11.604], [7.532, 3.424, 6.796], [8.48, 6.057, 15.993], [3.947, 5.738, 9.035], [5.308, 9.598, 5.924], [4.627, 8.132, 5.572], [0.841, 7.464, 6.676], [4.285, 0.281, 5.506], [6.57, 1.377, 9.786], [7.172, 8.026, 14.649], [0.204, 10.124, 11.753], [0.48, 0.862, 12.751], [4.343, 5.45, 5.82], [10.344, 6.846, 9.405], [7.346, 0.1, 10.549], [9.749, 1.935, 12.694], [3.899, 6.431, 12.312], [3.179, 3.738, 11.552], [2.771, 5.805, 10.126], [0.645, 0.316, 14.231], [1.712, 0.873, 5.442], [0.01, 5.888, 12.516], [8.793, 0.722, 10.007], [3.636, 3.084, 22.68], [8.314, 1.912, 16.977], [6.858, 3.178, 19.425], [8.837, 8.33, 24.635], [4.435, 1.65, 16.58], [10.134, 3.079, 24.263], [2.222, 8.332, 23.162], [4.886, 3.08, 24.264], [6.357, 10.08, 22.872], [10.103, 10.157, 15.734], [6.852, 4.476, 17.016], [8.886, 6.578, 22.677], [3.481, 10.222, 20.544], [8.837, 1.332, 24.634], [10.134, 6.579, 24.262], [10.135, 10.078, 24.264], [7.471, 1.329, 23.159], [3.497, 6.414, 20.532], [2.827, 8.345, 21.02], [8.65, 3.035, 20.442], [2.438, 5.552, 16.196], [8.886, 10.078, 22.677], [3.588, 8.332, 24.638], [6.157, 5.102, 18.935], [2.259, 1.104, 16.824], [3.587, 4.836, 24.639], [2.221, 4.832, 23.163], [6.61, 8.39, 19.129], [7.574, 8.334, 21.011], [0.778, 4.83, 24.685], [3.587, 1.333, 24.637], [8.837, 4.831, 24.636], [1.109, 6.581, 22.874], [4.858, 4.673, 20.416], [8.888, 3.08, 22.676], [6.03, 8.329, 24.683], [2.494, 4.727, 21.154], [6.359, 3.079, 22.874], [5.152, 9.809, 19.518], [4.885, 10.079, 24.264], [6.123, 1.218, 19.493], [10.028, 8.368, 20.23], [6.03, 1.329, 24.686], [1.982, 6.305, 19.172], [1.108, 3.08, 22.876], [1.108, 10.082, 22.875], [7.472, 4.829, 23.159], [8.303, 0.447, 15.418], [2.221, 1.331, 23.163], [9.015, 6.656, 20.568], [5.181, 7.024, 19.556], [7.471, 8.33, 23.16], [9.054, 10.065, 20.584], [1.634, 3.802, 18.853], [2.292, 1.402, 20.882], [3.636, 10.081, 22.679], [4.885, 6.579, 24.263], [6.358, 6.579, 22.872], [3.637, 6.582, 22.679], [7.892, 4.86, 21.067], [1.517, 9.149, 16.525], [0.779, 8.33, 24.687], [10.032, 0.769, 17.32], [10.083, 1.254, 20.445], [3.648, 3.038, 20.535], [9.299, 2.835, 18.537], [4.242, 2.109, 18.741], [0.779, 1.329, 24.687], [7.603, 1.34, 21.044], [6.03, 4.828, 24.685], [7.709, 10.226, 19.072], [4.845, 1.388, 21.05], [8.695, 3.494, 15.75], [10.376, 5.145, 20.082], [3.958, 3.536, 16.024], [0.636, 6.692, 15.86], [7.707, 4.68, 15.769], [7.694, 6.51, 19.068], [6.982, 8.147, 17.185], [4.425, 5.222, 17.777], [2.519, 10.104, 17.231], [9.458, 8.289, 16.114], [4.577, 8.656, 13.303], [6.392, 1.471, 17.381], [3.994, 9.947, 16.92], [0.155, 5.565, 17.664], [4.704, 5.885, 15.362], [5.866, 6.528, 13.686], [1.575, 5.42, 12.623], [0.941, 5.192, 18.914], [0.9, 1.734, 18.792], [6.342, 10.09, 14.076], [5.17, 1.082, 14.904], [7.011, 4.802, 14.445], [2.225, 10.11, 18.776], [3.881, 5.058, 16.338]]}, "structure_after_r2SCAN": {"cell_angstrom": [10.5, 10.5, 30.0], "elements": "O Si O Si O O O O O O Si O Si O O O O Si O Si O O O Si O O Si O O O O Si Si Si O O Si O Si O O O O O O O Si Si Si O Si O Si Si O Si O O O O Si O Si Si O O O O O O Si O O Hf O O Hf Hf Hf Hf O Hf O O Hf O Hf Hf Hf Hf O Hf O O O Hf O O Hf Hf O O O O O O O O O O O Hf Hf O O O O O Hf O Hf Hf O Hf Hf O O O Hf O O O O O O O Hf O O O O O O O O O O Y P O O O P O O O O O O Y O P Y Y O O O P", "tags": "011100111010010010100100011001100000111000110001110100000111101111111011211212222112122221111221122112222122121211212221211211122221121111121211111111111111111111111111", "positions_angstrom": [[3.092, 1.121, 7.679], [0.923, 9.305, 10.605], [5.418, 6.171, 9.684], [5.837, 7.54, 10.502], [2.183, 6.984, 5.888], [3.866, 6.94, 7.928], [2.002, 2.196, 9.666], [10.306, 8.478, 9.744], [6.682, 10.431, 11.992], [9.058, 6.115, 8.597], [3.538, 8.146, 11.938], [5.565, 9.463, 7.521], [1.804, 0.98, 8.644], [10.308, 6.284, 10.875], [3.583, 2.873, 5.865], [0.832, 9.074, 6.526], [8.211, 3.299, 10.703], [8.568, 6.41, 7.087], [1.827, 10.14, 9.556], [7.041, 9.083, 8.082], [3.903, 4.361, 8.162], [10.164, 6.947, 13.739], [1.005, 6.893, 8.2], [4.42, 4.039, 6.648], [9.868, 6.897, 6.197], [6.668, 7.179, 11.757], [7.384, 7.736, 16.004], [9.535, 0.22, 5.518], [8.294, 2.97, 8.148], [1.611, 1.614, 12.316], [4.477, 8.412, 10.614], [8.001, 0.454, 6.051], [0.483, 0.132, 6.253], [3.167, 1.306, 6.074], [6.786, 10.088, 5.313], [8.024, 4.979, 6.464], [2.687, 5.327, 11.649], [9.338, 4.695, 12.677], [9.436, 3.372, 11.767], [7.524, 7.674, 7.329], [7.779, 2.079, 5.872], [0.487, 0.898, 7.7], [6.888, 9.011, 9.719], [0.354, 3.491, 10.972], [7.997, 10.326, 7.58], [5.934, 3.531, 6.854], [3.774, 6.914, 6.284], [7.91, 2.205, 9.551], [1.776, 2.733, 11.162], [2.001, 8.42, 11.498], [7.532, 3.424, 6.796], [7.848, 6.121, 15.983], [3.947, 5.738, 9.035], [5.308, 9.598, 5.924], [4.627, 8.132, 5.572], [0.841, 7.464, 6.676], [4.285, 0.281, 5.506], [6.415, 1.45, 9.681], [6.74, 8.15, 14.584], [0.064, 10.183, 11.632], [0.2, 0.876, 12.715], [4.343, 5.45, 5.82], [10.311, 6.881, 9.38], [7.116, 0.176, 10.526], [9.507, 1.984, 12.595], [3.742, 6.456, 12.22], [2.998, 3.734, 11.599], [2.713, 5.748, 10.068], [0.124, 0.261, 14.172], [1.712, 0.873, 5.442], [-0.135, 5.962, 12.506], [8.603, 0.762, 10.06], [2.846, 3.081, 22.569], [7.631, 2.083, 16.906], [6.142, 3.128, 19.312], [8.047, 8.327, 24.524], [3.788, 1.703, 16.429], [9.343, 3.076, 24.152], [1.432, 8.329, 23.051], [4.095, 3.077, 24.153], [5.567, 10.077, 22.762], [9.44, 10.263, 15.655], [6.441, 4.25, 16.91], [8.096, 6.576, 22.566], [2.729, 10.221, 20.443], [8.046, 1.329, 24.524], [9.343, 6.576, 24.152], [9.345, 10.076, 24.153], [6.68, 1.327, 23.048], [2.793, 6.428, 20.442], [2.069, 8.339, 20.904], [7.882, 2.987, 20.371], [2.024, 5.747, 16.036], [8.095, 10.075, 22.566], [2.798, 8.33, 24.527], [5.532, 5.07, 18.878], [1.551, 1.161, 16.705], [2.797, 4.833, 24.528], [1.431, 4.83, 23.052], [5.866, 8.388, 19.024], [6.824, 8.325, 20.896], [-0.012, 4.827, 24.574], [2.797, 1.33, 24.526], [8.047, 4.828, 24.524], [0.318, 6.579, 22.763], [4.121, 4.649, 20.264], [8.097, 3.077, 22.565], [5.24, 8.326, 24.572], [1.751, 4.758, 21.041], [5.569, 3.076, 22.763], [4.39, 9.786, 19.413], [4.095, 10.076, 24.153], [5.355, 1.193, 19.354], [9.28, 8.382, 20.123], [5.239, 1.326, 24.574], [1.393, 6.293, 18.964], [0.318, 3.077, 22.764], [0.318, 10.079, 22.764], [6.682, 4.827, 23.048], [7.677, 0.586, 15.288], [1.43, 1.328, 23.052], [8.297, 6.665, 20.458], [4.497, 6.998, 19.508], [6.68, 8.327, 23.049], [8.279, 10.055, 20.486], [0.984, 3.792, 18.796], [1.519, 1.406, 20.759], [2.846, 10.078, 22.568], [4.094, 6.576, 24.152], [5.567, 6.576, 22.761], [2.847, 6.58, 22.568], [7.133, 4.859, 20.912], [0.892, 9.19, 16.429], [-0.011, 8.327, 24.576], [9.318, 0.868, 17.232], [9.308, 1.244, 20.356], [2.874, 3.054, 20.401], [8.619, 2.898, 18.503], [3.53, 2.148, 18.596], [-0.011, 1.326, 24.576], [6.816, 1.309, 20.942], [5.239, 4.826, 24.574], [6.953, 10.219, 18.969], [4.066, 1.39, 20.907], [8.354, 3.562, 15.658], [9.727, 5.28, 19.889], [3.353, 3.605, 15.859], [0.238, 6.901, 15.872], [7.283, 4.672, 15.682], [7.013, 6.523, 18.931], [6.313, 8.182, 17.09], [4.008, 5.284, 17.555], [1.861, 10.186, 17.119], [8.877, 8.384, 16.135], [4.271, 8.715, 13.222], [5.704, 1.492, 17.248], [3.333, 10.032, 16.805], [-0.376, 5.5, 17.443], [4.301, 5.86, 15.146], [5.609, 6.566, 13.612], [1.424, 5.484, 12.593], [0.316, 5.203, 18.76], [0.178, 1.742, 18.736], [5.858, 10.225, 14.012], [4.525, 1.136, 14.755], [6.623, 4.757, 14.334], [1.541, 10.164, 18.653], [3.415, 5.127, 16.137]]}, "notes_on_the_results": {"known_limit": "The melt's height was fixed by an assumed volume for each oxide, mostly near its crystal's, so the added thickness largely repeats that input, and says little about which volumes suit a glass. Also, the blank's own HfO₂ opens about two Si–O–Si bridges a cell, and leaves about four more oxygens on one Si, so a gain in bridges against the blank needn't mean that a layer makes any. "}, "run_times": ["melt and quench of 2 cells with the learned potential PET-MAD, 64 runs (168 atoms): 2,067 to 4,628 s each on 4 vCPUs (AMD EPYC, Intel Xeon).", "r²SCAN relaxation, 128 runs (168 atoms): 126 to 1,154 s each on 16 vCPUs (AMD EPYC, Intel Xeon).", "HSE06 single point, 4 runs (168 atoms): 426 to 1,003 s each on 16 vCPUs (AMD EPYC, Intel Xeon)."]}